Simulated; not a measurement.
{"material": "In₀.₁₂₅Al₀.₆₂₅Ga₀.₂₅N/Al₀.₃₇₅Ga₀.₆₂₅N on GaN(0001)", "family": "junctions of wurtzite nitrides and oxides", "design": {"substrate": "GaN", "face": "0001", "first": "In0.125Al0.625Ga0.25N", "second": "Al0.375Ga0.625N"}, "junction": "In₀.₁₂₅Al₀.₆₂₅Ga₀.₂₅N/Al₀.₃₇₅Ga₀.₆₂₅N on GaN(0001)", "substrate": "GaN", "face": "0001", "method": "VASP. Each layer is strained to the substrate's lattice and relaxed in r²SCAN+rVV10. Its band edges are HSE06's, plus the shift that spin–orbit coupling gives the valence edge in r²SCAN. A superlattice of the two, relaxed in r²SCAN, lines them up. An alloy's conduction edge is the centre of its lowest unfolded valley.", "check_against_measurements": {"summary": "Against ten measured wurtzite junctions, all with GaN or ZnO as one side, changes in the barrier for holes were worse than predicting none. That comes from ScAlN on GaN, which missed a second-hand value (Jin et al., 2020, as quoted by Lonergan et al., 2026) by 0.79 eV. Our DFT code gives the same barrier within 0.01, and the cause is unchecked. Scandium was left out of these rules after that was seen. The other nine missed by 0.07 on average, where their measured barriers average only 0.11 and none is over 0.25, so they miss the bar too. Of four barriers for electrons, two came out at about half the measured value, and one at over twice it. Larger barriers are unchecked, and the gaps weren't scored.", "properties": {"barrier for electrons": {"bar": "missed, with only four measured junctions against the six needed, which were 0.18 eV off on barriers that average 0.33", "least_change_taken_as_resolved": "0.35 eV"}, "barrier for holes": {"bar": "missed, with an error in a change of 0.25 eV, or 0.09 without one junction with scandium, where predicting no change has 0.17 and the bar is half of that", "least_change_taken_as_resolved": "0.35 eV"}}, "failed": {"barrier for holes, counting one junction with scandium, which was then left out of the family": "an error in a change of 0.25 eV, against a bar of 0.09 and 0.17 for predicting no change"}}, "limits": "The atoms are at rest and the interfaces abrupt. Each layer is taken as coherent and uniform, whether or not it could be grown so. This method's gaps are mostly too small, by up to about 0.3 eV in cubic III–V compounds, 0.5 in cubic II–VI ones and 0.9 in ZnO, so it can close a narrow gap that is really open. On this polar face the layers' polarisation gives them fields. The barriers are the steps at the interfaces, without those. An alloy's small cell can split its top valence bands without any strain, which lifts its valence edge. The small cell also mixes the valleys, so the conduction edge can lie 0.3 eV above the cell's lowest level, and is then uncertain by about 0.1. The line-up is the mean over two cuts of the alloy's cell, of which the first is shown.", "definition": "A barrier is the step in energy that a carrier meets in passing from the first layer into the second, as the mean of the superlattice's two interfaces. For electrons it is the second layer's conduction edge less the first's, and for holes the first layer's valence edge less the second's.", "barriers_eV": {"HSE06": {"electrons": 0.081, "holes": -0.017}, "HSE06 with spin–orbit coupling": {"electrons": 0.081, "holes": -0.017}}, "alignment_as_calculated": "of type II, with electrons in the first layer and holes in the second, whose edges lie 3.80 eV apart, though its smaller barrier is near enough to zero for the method's error to change the type", "fields_along_0001_in_the_superlattices_layers_MV_per_cm": [0.0, -0.4], "first_layer": {"material": "In0.125Al0.625Ga0.25N", "cell": "one special quasirandom structure of 32 atoms", "unstrained_a_by_Vegards_law_A": 3.177, "mean_strain_in_plane_percent": 0.16, "strain_along_growth_axis_percent": 0.13, "mean_tensile_stress_in_plane_GPa": 0.9, "mean_bond_lengths_A": {"Al–N": 1.907, "Ga–N": 1.953, "In–N": 2.095}, "band_gap_eV": {"HSE06": 3.817, "HSE06 with spin–orbit coupling": 3.817}, "HSE06_valleys_above_conduction_edge_eV": {"Γ": [0.0], "U": [1.69, 1.75, 1.69], "K": [2.22], "M": [2.5, 2.54, 2.47]}, "r2SCAN_splitting_of_top_two_valence_bands_by_strain_and_the_cells_low_symmetry_eV": 0.098, "structure_before_relaxing": {"cell_A": [[6.364, 0.0, 0.0], [-3.182, 5.511, 0.0], [0.0, 0.0, 10.222]], "symbols": ["In", "N", "Al", "N", "Al", "N", "Ga", "N", "Al", "N", "Al", "N", "Ga", "N", "Al", "N", "Ga", "N", "Al", "N", "Al", "N", "In", "N", "Al", "N", "Al", "N", "Ga", "N", "Al", "N"], "positions_A": [[0.0, 1.837, 1.278], [0.0, 1.837, 3.194], [1.591, 0.919, 3.833], [1.591, 0.919, 0.639], [0.0, 1.837, 6.389], [0.0, 1.837, 8.306], [1.591, 0.919, 8.945], [1.591, 0.919, 5.75], [-1.591, 4.593, 1.278], [-1.591, 4.593, 3.194], [0.0, 3.674, 3.833], [0.0, 3.674, 0.639], [-1.591, 4.593, 6.389], [-1.591, 4.593, 8.306], [0.0, 3.674, 8.945], [0.0, 3.674, 5.75], [3.182, 1.837, 1.278], [3.182, 1.837, 3.194], [4.773, 0.919, 3.833], [4.773, 0.919, 0.639], [3.182, 1.837, 6.389], [3.182, 1.837, 8.306], [4.773, 0.919, 8.945], [4.773, 0.919, 5.75], [1.591, 4.593, 1.278], [1.591, 4.593, 3.194], [3.182, 3.674, 3.833], [3.182, 3.674, 0.639], [1.591, 4.593, 6.389], [1.591, 4.593, 8.306], [3.182, 3.674, 8.945], [3.182, 3.674, 5.75]]}, "structure_after_relaxing": {"cell_A": [[6.364, 0.0, 0.0], [-3.182, 5.511, 0.0], [0.0, 0.0, 10.245]], "symbols": ["In", "N", "Al", "N", "Al", "N", "Ga", "N", "Al", "N", "Al", "N", "Ga", "N", "Al", "N", "Ga", "N", "Al", "N", "Al", "N", "In", "N", "Al", "N", "Al", "N", "Ga", "N", "Al", "N"], "positions_A": [[0.031, 1.86, 1.335], [-0.0, 1.828, 3.454], [1.598, 0.894, 3.884], [1.691, 0.83, 0.6], [0.014, 1.85, 6.331], [0.094, 1.943, 8.234], [1.607, 0.931, 8.895], [1.599, 0.934, 5.773], [-1.576, 4.593, 1.254], [-1.588, 4.59, 3.193], [-0.01, 3.686, 3.862], [0.008, 3.82, 0.58], [-1.601, 4.581, 6.391], [-1.6, 4.547, 8.353], [0.013, 3.689, 8.918], [-0.012, 3.657, 5.739], [3.166, 1.841, 1.328], [3.168, 1.829, 3.298], [4.756, 0.898, 3.88], [4.683, 0.83, 0.789], [3.166, 1.856, 6.341], [3.091, 1.956, 8.219], [4.762, 0.925, 8.925], [4.763, 0.946, 5.793], [1.579, 4.578, 1.31], [1.582, 4.574, 3.234], [3.184, 3.675, 3.81], [3.178, 3.714, 0.651], [1.598, 4.565, 6.359], [1.602, 4.447, 8.298], [3.171, 3.673, 8.951], [3.191, 3.644, 5.696]]}}, "second_layer": {"material": "Al0.375Ga0.625N", "cell": "one special quasirandom structure of 32 atoms", "unstrained_a_by_Vegards_law_A": 3.152, "mean_strain_in_plane_percent": 0.95, "strain_along_growth_axis_percent": -0.32, "mean_tensile_stress_in_plane_GPa": 4.6, "mean_bond_lengths_A": {"Al–N": 1.905, "Ga–N": 1.954}, "band_gap_eV": {"HSE06": 3.881, "HSE06 with spin–orbit coupling": 3.881}, "HSE06_valleys_above_conduction_edge_eV": {"Γ": [0.0], "U": [1.75, 1.75, 1.75], "K": [2.44], "M": [2.48, 2.48, 2.48]}, "r2SCAN_splitting_of_top_two_valence_bands_by_strain_and_the_cells_low_symmetry_eV": 0.099, "structure_before_relaxing": {"cell_A": [[6.364, 0.0, 0.0], [-3.182, 5.511, 0.0], [0.0, 0.0, 10.146]], "symbols": ["Al", "N", "Ga", "N", "Ga", "N", "Al", "N", "Ga", "N", "Al", "N", "Ga", "N", "Ga", "N", "Ga", "N", "Ga", "N", "Ga", "N", "Al", "N", "Ga", "N", "Ga", "N", "Al", "N", "Al", "N"], "positions_A": [[0.0, 1.837, 1.268], [0.0, 1.837, 3.171], [1.591, 0.919, 3.805], [1.591, 0.919, 0.634], [0.0, 1.837, 6.341], [0.0, 1.837, 8.244], [1.591, 0.919, 8.878], [1.591, 0.919, 5.707], [-1.591, 4.593, 1.268], [-1.591, 4.593, 3.171], [0.0, 3.674, 3.805], [0.0, 3.674, 0.634], [-1.591, 4.593, 6.341], [-1.591, 4.593, 8.244], [0.0, 3.674, 8.878], [0.0, 3.674, 5.707], [3.182, 1.837, 1.268], [3.182, 1.837, 3.171], [4.773, 0.919, 3.805], [4.773, 0.919, 0.634], [3.182, 1.837, 6.341], [3.182, 1.837, 8.244], [4.773, 0.919, 8.878], [4.773, 0.919, 5.707], [1.591, 4.593, 1.268], [1.591, 4.593, 3.171], [3.182, 3.674, 3.805], [3.182, 3.674, 0.634], [1.591, 4.593, 6.341], [1.591, 4.593, 8.244], [3.182, 3.674, 8.878], [3.182, 3.674, 5.707]]}, "structure_after_relaxing": {"cell_A": [[6.364, 0.0, 0.0], [-3.182, 5.511, 0.0], [0.0, 0.0, 10.171]], "symbols": ["Al", "N", "Ga", "N", "Ga", "N", "Al", "N", "Ga", "N", "Al", "N", "Ga", "N", "Ga", "N", "Ga", "N", "Ga", "N", "Ga", "N", "Al", "N", "Ga", "N", "Ga", "N", "Al", "N", "Al", "N"], "positions_A": [[-0.002, 1.834, 1.246], [-0.004, 1.877, 3.152], [1.586, 0.923, 3.79], [1.552, 0.937, 0.621], [-0.001, 1.841, 6.356], [0.001, 1.798, 8.308], [1.588, 0.919, 8.894], [1.592, 0.921, 5.737], [-1.595, 4.593, 1.25], [-1.559, 4.571, 3.209], [0.002, 3.669, 3.798], [0.002, 3.635, 0.662], [-1.585, 4.591, 6.354], [-1.621, 4.614, 8.312], [0.005, 3.674, 8.888], [0.036, 3.692, 5.708], [3.184, 1.838, 1.224], [3.185, 1.839, 3.176], [4.777, 0.92, 3.801], [4.812, 0.934, 0.611], [3.184, 1.835, 6.376], [3.182, 1.834, 8.344], [4.777, 0.913, 8.883], [4.772, 0.88, 5.758], [1.593, 4.595, 1.251], [1.557, 4.574, 3.203], [3.179, 3.675, 3.812], [3.179, 3.68, 0.59], [1.587, 4.592, 6.354], [1.622, 4.614, 8.257], [3.177, 3.679, 8.87], [3.148, 3.691, 5.768]]}}, "superlattice_before_relaxing": {"cell_A": [[6.364, 0.0, 0.0], [-3.182, 5.511, 0.0], [0.0, 0.0, 30.624]], "symbols": ["In", "N", "Al", "N", "Al", "N", "Ga", "N", "Al", "N", "Al", "N", "Ga", "N", "Al", "N", "Ga", "N", "Al", "N", "Al", "N", "In", "N", "Al", "N", "Al", "N", "Ga", "N", "Al", "N", "In", "N", "Al", "N", "Al", "N", "Al", "N", "Ga", "N", "Al", "N", "Al", "N", "Al", "N", "Al", "N", "Ga", "N", "Ga", "N", "Al", "N", "Ga", "N", "Al", "N", "Ga", "N", "Ga", "N", "Ga", "N", "Ga", "N", "Ga", "N", "Al", "N", "Ga", "N", "Ga", "N", "Al", "N", "Al", "N", "Al", "N", "Ga", "N", "Ga", "N", "Al", "N", "Ga", "N", "Ga", "N", "Ga", "N", "Ga", "N"], "positions_A": [[0.031, 1.86, 1.335], [-0.0, 1.828, 3.454], [1.598, 0.894, 3.884], [1.691, 0.83, 0.6], [0.014, 1.85, 6.331], [0.094, 1.943, 8.234], [1.607, 0.931, 8.895], [1.599, 0.934, 5.773], [-1.576, 4.593, 1.254], [-1.588, 4.59, 3.193], [-0.01, 3.686, 3.862], [0.008, 3.82, 0.58], [-1.601, 4.581, 6.391], [-1.6, 4.547, 8.353], [0.013, 3.689, 8.918], [-0.012, 3.657, 5.739], [3.166, 1.841, 1.328], [3.168, 1.829, 3.298], [4.756, 0.898, 3.88], [4.683, 0.83, 0.789], [3.166, 1.856, 6.341], [3.091, 1.956, 8.219], [4.762, 0.925, 8.925], [4.763, 0.946, 5.793], [1.579, 4.578, 1.31], [1.582, 4.574, 3.234], [3.184, 3.675, 3.81], [3.178, 3.714, 0.651], [1.598, 4.565, 6.359], [1.602, 4.447, 8.298], [3.171, 3.673, 8.951], [3.191, 3.644, 5.696], [0.031, 1.86, 11.58], [-0.0, 1.828, 13.699], [1.598, 0.894, 14.129], [1.691, 0.83, 10.845], [-1.576, 4.593, 11.499], [-1.588, 4.59, 13.438], [-0.01, 3.686, 14.107], [0.008, 3.82, 10.825], [3.166, 1.841, 11.573], [3.168, 1.829, 13.543], [4.756, 0.898, 14.125], [4.683, 0.83, 11.034], [1.579, 4.578, 11.555], [1.582, 4.574, 13.48], [3.184, 3.675, 14.056], [3.178, 3.714, 10.896], [-0.002, 1.834, 16.614], [-0.004, 1.877, 18.52], [1.586, 0.923, 19.158], [1.552, 0.937, 15.989], [-0.001, 1.841, 21.724], [0.001, 1.798, 23.675], [1.588, 0.919, 24.262], [1.592, 0.921, 21.104], [-1.595, 4.593, 16.617], [-1.559, 4.571, 18.576], [0.002, 3.669, 19.166], [0.002, 3.635, 16.03], [-1.585, 4.591, 21.722], [-1.621, 4.614, 23.68], [0.005, 3.674, 24.256], [0.036, 3.692, 21.075], [3.184, 1.838, 16.592], [3.185, 1.839, 18.544], [4.777, 0.92, 19.169], [4.812, 0.934, 15.979], [3.184, 1.835, 21.744], [3.182, 1.834, 23.711], [4.777, 0.913, 24.251], [4.772, 0.88, 21.126], [1.593, 4.595, 16.619], [1.557, 4.574, 18.571], [3.179, 3.675, 19.18], [3.179, 3.68, 15.958], [1.587, 4.592, 21.721], [1.622, 4.614, 23.625], [3.177, 3.679, 24.238], [3.148, 3.691, 21.136], [-0.002, 1.834, 26.785], [-0.004, 1.877, 28.691], [1.586, 0.923, 29.328], [1.552, 0.937, 26.16], [-1.595, 4.593, 26.788], [-1.559, 4.571, 28.747], [0.002, 3.669, 29.337], [0.002, 3.635, 26.201], [3.184, 1.838, 26.763], [3.185, 1.839, 28.715], [4.777, 0.92, 29.34], [4.812, 0.934, 26.15], [1.593, 4.595, 26.79], [1.557, 4.574, 28.742], [3.179, 3.675, 29.351], [3.179, 3.68, 26.129]]}, "superlattice_after_relaxing": {"cell_A": [[6.364, 0.0, 0.0], [-3.182, 5.511, 0.0], [0.0, 0.0, 30.624]], "symbols": ["In", "N", "Al", "N", "Al", "N", "Ga", "N", "Al", "N", "Al", "N", "Ga", "N", "Al", "N", "Ga", "N", "Al", "N", "Al", "N", "In", "N", "Al", "N", "Al", "N", "Ga", "N", "Al", "N", "In", "N", "Al", "N", "Al", "N", "Al", "N", "Ga", "N", "Al", "N", "Al", "N", "Al", "N", "Al", "N", "Ga", "N", "Ga", "N", "Al", "N", "Ga", "N", "Al", "N", "Ga", "N", "Ga", "N", "Ga", "N", "Ga", "N", "Ga", "N", "Al", "N", "Ga", "N", "Ga", "N", "Al", "N", "Al", "N", "Al", "N", "Ga", "N", "Ga", "N", "Al", "N", "Ga", "N", "Ga", "N", "Ga", "N", "Ga", "N"], "positions_A": [[-0.002, 1.847, 1.316], [0.001, 1.833, 3.441], [1.604, 0.903, 3.877], [1.684, 0.826, 0.645], [0.021, 1.856, 6.331], [0.099, 1.946, 8.233], [1.612, 0.932, 8.89], [1.604, 0.943, 5.767], [-1.571, 4.596, 1.295], [-1.58, 4.596, 3.215], [-0.001, 3.693, 3.857], [-0.0, 3.819, 0.609], [-1.597, 4.586, 6.378], [-1.597, 4.549, 8.343], [0.016, 3.693, 8.912], [-0.003, 3.66, 5.734], [3.184, 1.824, 1.315], [3.185, 1.828, 3.289], [4.764, 0.908, 3.893], [4.679, 0.824, 0.644], [3.17, 1.861, 6.338], [3.095, 1.959, 8.216], [4.766, 0.929, 8.922], [4.769, 0.953, 5.798], [1.571, 4.597, 1.298], [1.584, 4.598, 3.225], [3.187, 3.681, 3.798], [3.182, 3.717, 0.739], [1.603, 4.569, 6.36], [1.606, 4.451, 8.297], [3.175, 3.675, 8.947], [3.191, 3.647, 5.688], [0.036, 1.864, 11.568], [0.001, 1.83, 13.682], [1.593, 0.895, 14.124], [1.696, 0.83, 10.842], [-1.573, 4.594, 11.499], [-1.588, 4.586, 13.441], [-0.007, 3.68, 14.109], [0.009, 3.823, 10.817], [3.168, 1.845, 11.573], [3.166, 1.831, 13.543], [4.759, 0.894, 14.099], [4.685, 0.832, 11.033], [1.581, 4.577, 11.548], [1.581, 4.567, 13.47], [3.18, 3.675, 14.061], [3.182, 3.716, 10.892], [-0.008, 1.834, 16.588], [-0.008, 1.877, 18.506], [1.578, 0.921, 19.153], [1.559, 0.917, 16.012], [-0.003, 1.836, 21.729], [-0.001, 1.795, 23.68], [1.586, 0.919, 24.268], [1.588, 0.918, 21.103], [-1.594, 4.58, 16.635], [-1.562, 4.563, 18.588], [-0.001, 3.661, 19.171], [-0.008, 3.644, 15.993], [-1.586, 4.589, 21.726], [-1.622, 4.614, 23.685], [0.004, 3.671, 24.259], [0.034, 3.687, 21.081], [3.181, 1.834, 16.603], [3.181, 1.838, 18.552], [4.777, 0.916, 19.166], [4.795, 0.919, 15.994], [3.181, 1.829, 21.744], [3.18, 1.83, 23.713], [4.775, 0.912, 24.257], [4.771, 0.876, 21.126], [1.584, 4.584, 16.622], [1.553, 4.566, 18.574], [3.174, 3.671, 19.19], [3.181, 3.677, 15.955], [1.583, 4.589, 21.726], [1.619, 4.613, 23.629], [3.175, 3.677, 24.236], [3.144, 3.688, 21.145], [-0.001, 1.835, 26.801], [-0.002, 1.88, 28.721], [1.602, 0.911, 29.331], [1.55, 0.939, 26.167], [-1.6, 4.59, 26.784], [-1.566, 4.568, 28.736], [-0.0, 3.693, 29.337], [0.001, 3.632, 26.207], [3.181, 1.844, 26.766], [3.183, 1.852, 28.718], [4.763, 0.912, 29.331], [4.812, 0.936, 26.16], [1.597, 4.591, 26.788], [1.566, 4.57, 28.738], [3.182, 3.682, 29.381], [3.178, 3.679, 26.122]]}, "run_times": ["r²SCAN+rVV10 relaxation of a strained layer in VASP, 2 runs (32 atoms): 1,183 to 1,411 s each on 16 vCPUs (AMD EPYC, Intel Xeon).", "r²SCAN and HSE06 levels of a strained layer in VASP, 2 runs (32 atoms): 1,514 to 1,730 s each on 16 vCPUs (AMD EPYC, Intel Xeon).", "r²SCAN levels of a strained layer, without and with spin–orbit coupling, in VASP, 2 runs (32 atoms): 815 to 858 s each on 16 vCPUs (AMD EPYC).", "r²SCAN relaxation of the superlattice in VASP, 2 runs (96 atoms): 1,400 to 2,629 s each on 60 vCPUs (AMD EPYC)."]}